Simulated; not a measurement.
{"material": "Mg₂Er on 6H-SiC(0001)", "family": "contacts to silicon carbide", "design": {"semiconductor": "6H-SiC", "face": "(0001)", "contact": "Mg2Er"}, "name": "Mg₂Er on 6H-SiC(0001)", "semiconductor": "6H-SiC", "semiconductor_face": "(0001)", "contact": "Mg2Er", "contact_structure": "relaxed from COD 1524755", "contact_space_group": "P6_3/mmc", "spin": "none, so any magnetic order is left out", "terminating_element": null, "segregated_element": null, "method": "Periodic cells of alternating semiconductor and contact, each with two interfaces and its own orientation of the contact, which takes the strain. The learned potential PET-MAD chose each cell's endings and arrangement. Our DFT code then relaxed all but the semiconductor's middle in r²SCAN (PAW, 480 eV). A barrier joins r²SCAN's Fermi level to the bulk's HSE06 band edges through the electrostatic potential in that middle, with spin–orbit coupling in the valence edge. It is the named face's, and the interface energy is the mean of that face's and the opposite one's. The interface energy is against the bulk semiconductor and the strained contact, whose strain energy is the learned potential's, at the chemical potentials given, which are in the middle of any range that is left free, and against the pure element for any added atoms. That with no reservoir has each cell at the potentials that favour it least, of those that the two crystals allow. A relaxation has settled once its forces are under 0.12 eV/Å and the next step promises under 0.03 eV, or once they are under 0.35 eV/Å and two steps have gained under 0.03 eV.", "check_against_measurements": {"summary": "This method failed its comparison with measurements on such contacts. Against 8 published barriers of cleanly laid or reacted contacts on bare 6H-SiC, it was 0.39 eV off (root mean square), and 0.18 eV too high on average. Seven more, on oxygen-covered 3C-SiC, were 0.71 eV too low. Over all 15, the difference between two contacts was 0.51 eV off, which is worse than the 0.41 eV of predicting none, and had the right sign in only 12 of 23 pairs that differ by 0.2 eV or more. Most compounds, and interface energies, are unchecked. The calculated gaps are 0.11 to 0.14 eV under the measured ones in Hara's thesis (Kyoto University). So these values are this method's, and aren't known to be a real contact's.", "properties": {}}, "known_limit": "Where our DFT code holds a lanthanide's 4f shell in the core, it uses pslibrary's PAW files with an added f projector. That projector was set by agreement with VASP, so a repeat in VASP isn't wholly independent.", "notes": ["with one cell, the barrier is that of the arrangement found, and another search could give a different one", "on this polar face the barrier is rough, as the potential's slope in the semiconductor's middle is followed in a straight line to the face", "the 4f electrons of Er are held in the core, as for a trivalent atom", "every interface is clean and at 0 K; the search lets the outer 3 to 4 Å of each crystal mix, which for a reactive metal can take up most or all of the contact, as that may be only 11 Å thick", "the search is short and can miss the lowest arrangement, and the barriers have no image lowering or band bending", "the k-mesh is shifted to leave out the zone's centre, so states at a band's very edge aren't sampled; a negative barrier means that the Fermi level lies in the band, and its size is rough", "VASP supplied the band edges' small steps from the k-mesh to the true extrema, and the spin–orbit shift", "the learned potential was given Y in place of Er", "the search could add or remove outer atoms, so the element that meets the contact needn't be the one that usually ends this face"], "electron_barrier_eV": 1.92, "hole_barrier_eV": 0.99, "hse06_band_gap_eV": 2.91, "interface_energy_J_per_m2": 0.88, "interface_energy_with_no_reservoir_J_per_m2": 1.01, "values_are": "means over the cells", "cells_without_a_result": 0, "barrier_standard_error_eV": 0.27, "barrier_standard_error_is": "from the 0.27 eV by which such a contact's cells usually scatter", "chemical_potentials_against_the_elements_eV": {"Si": -0.36, "C": -0.36, "Mg": -0.06, "Er": -0.13}, "cells": [{"contact_face": "(0001)", "contact_strains_percent": [2.5, 2.5], "area_angstrom2": 32.8, "formula": "C36Er6Mg9Si35", "electron_barrier_eV": 1.92, "hole_barrier_eV": 0.99, "interface_energy_J_per_m2": 0.88, "rough_electron_barrier_at_the_opposite_face_eV": 1.3, "k_mesh": [6, 6, 1], "largest_force_eV_per_angstrom": 0.052, "relaxation_settled": true, "thickest_mixed_layer_angstrom": 0.0, "contact_atoms": 15, "contact_atoms_over_3.6_angstrom_from_the_semiconductors": 9, "structure_from_the_learned_potential": {"lattice_angstrom": [[6.153, 0.0, 0.0], [-3.077, 5.329, 0.0], [0.024, -0.007, 34.552]], "species": ["Mg", "Mg", "Mg", "Er", "Mg", "Er", "C", "C", "C", "C", "Si", "Si", "Si", "Si", "C", "C", "C", "C", "Si", "Si", "Si", "Si", "C", "C", "C", "C", "Si", "Si", "Si", "Si", "C", "C", "C", "C", "Si", "Si", "Si", "Si", "C", "C", "C", "C", "Si", "Si", "Si", "Si", "C", "C", "C", "C", "Si", "Si", "Si", "Si", "C", "C", "C", "C", "Si", "Si", "Si", "Si", "C", "C", "C", "C", "Si", "Si", "Si", "Si", "C", "C", "C", "C", "Si", "Si", "Si", "Er", "Mg", "Er", "Mg", "Mg", "Mg", "Er", "Mg", "Er"], "cartesian_positions_angstrom": [[1.49, 4.466, -14.881], [-1.534, 4.472, -14.878], [3.06, 1.754, -14.874], [-0.012, 1.784, -12.53], [3.061, 3.57, -12.504], [3.067, 0.006, -12.062], [1.522, 0.896, -10.444], [-0.002, 3.534, -10.445], [4.63, 0.896, -10.445], [3.075, 3.552, -10.347], [-1.571, 4.421, -9.777], [1.567, 4.422, -9.779], [3.076, 1.812, -9.778], [-0.001, 1.774, -9.732], [1.531, 4.444, -7.873], [-1.534, 4.443, -7.873], [3.075, 1.769, -7.873], [-0.001, 1.776, -7.852], [3.075, -0.001, -7.242], [4.609, 2.666, -7.238], [3.075, 5.323, -7.238], [1.542, 2.667, -7.238], [-0.001, -0.002, -5.344], [4.613, 2.665, -5.344], [3.076, -0.0, -5.344], [1.538, 2.665, -5.344], [1.537, 4.441, -4.72], [3.076, 1.775, -4.72], [-1.538, 4.441, -4.72], [-0.001, 1.776, -4.721], [1.538, 4.441, -2.831], [3.077, 1.776, -2.831], [-1.538, 4.441, -2.831], [0.0, 1.776, -2.831], [0.0, 3.553, -2.204], [1.538, 0.888, -2.204], [3.077, 3.553, -2.204], [4.615, 0.888, -2.204], [0.0, 3.553, -0.317], [1.538, 0.888, -0.317], [3.077, 3.553, -0.317], [4.615, 0.888, -0.317], [0.0, 0.0, 0.314], [4.615, 2.664, 0.314], [3.077, 0.0, 0.314], [1.538, 2.664, 0.314], [0.0, 0.0, 2.206], [4.615, 2.664, 2.206], [3.077, 0.0, 2.206], [1.538, 2.664, 2.206], [0.0, 3.553, 2.831], [1.538, 0.888, 2.831], [3.077, 3.553, 2.831], [4.615, 0.888, 2.831], [-0.0, 3.553, 4.717], [1.538, 0.889, 4.717], [3.077, 3.553, 4.718], [4.615, 0.889, 4.717], [1.538, 4.442, 5.35], [3.076, 1.776, 5.351], [-1.538, 4.442, 5.35], [-0.0, 1.777, 5.35], [0.0, 1.777, 7.229], [-1.538, 4.442, 7.237], [3.077, 1.777, 7.237], [1.538, 4.442, 7.237], [0.0, 5.33, 7.846], [-1.526, 2.658, 7.891], [0.0, 0.016, 7.891], [1.526, 2.658, 7.892], [4.589, 2.679, 9.739], [3.075, 5.302, 9.739], [1.559, 2.68, 9.739], [-0.002, 5.33, 9.794], [-1.573, 4.422, 10.299], [1.57, 4.423, 10.299], [3.074, 1.814, 10.3], [-0.005, 1.776, 11.208], [3.076, 3.55, 12.558], [0.001, 5.329, 12.841], [0.001, 0.062, 14.926], [1.487, 2.638, 14.929], [-1.486, 2.639, 14.93], [0.002, 5.334, 16.646], [3.08, 3.556, 17.316], [0.004, 1.782, 17.977]]}, "structure_relaxed_in_r2scan": {"lattice_angstrom": [[6.153, 0.0, 0.0], [-3.077, 5.329, 0.0], [0.011, -0.002, 34.45]], "species": ["Mg", "Mg", "Mg", "Er", "Mg", "Er", "C", "C", "C", "C", "Si", "Si", "Si", "Si", "C", "C", "C", "C", "Si", "Si", "Si", "Si", "C", "C", "C", "C", "Si", "Si", "Si", "Si", "C", "C", "C", "C", "Si", "Si", "Si", "Si", "C", "C", "C", "C", "Si", "Si", "Si", "Si", "C", "C", "C", "C", "Si", "Si", "Si", "Si", "C", "C", "C", "C", "Si", "Si", "Si", "Si", "C", "C", "C", "C", "Si", "Si", "Si", "Si", "C", "C", "C", "C", "Si", "Si", "Si", "Er", "Mg", "Er", "Mg", "Mg", "Mg", "Er", "Mg", "Er"], "cartesian_positions_angstrom": [[1.492, 4.466, -14.832], [-1.515, 4.469, -14.833], [3.064, 1.74, -14.833], [-0.003, 1.777, -12.492], [3.059, 3.562, -12.452], [3.077, -0.001, -11.989], [1.515, 0.901, -10.46], [-0.003, 3.531, -10.458], [4.632, 0.901, -10.458], [3.074, 3.554, -10.326], [-1.577, 4.421, -9.772], [1.571, 4.421, -9.77], [3.074, 1.818, -9.772], [-0.003, 1.777, -9.726], [1.527, 4.447, -7.872], [-1.531, 4.447, -7.873], [3.074, 1.766, -7.873], [-0.002, 1.777, -7.86], [3.074, 0.001, -7.233], [4.608, 2.668, -7.24], [3.075, 5.324, -7.239], [1.541, 2.668, -7.239], [-0.001, -0.001, -5.347], [4.613, 2.666, -5.347], [3.075, 0.0, -5.34], [1.538, 2.666, -5.347], [1.537, 4.442, -4.717], [3.076, 1.776, -4.717], [-1.539, 4.441, -4.717], [-0.001, 1.777, -4.72], [1.538, 4.441, -2.831], [3.077, 1.776, -2.831], [-1.538, 4.441, -2.831], [0.0, 1.776, -2.831], [0.0, 3.553, -2.204], [1.538, 0.888, -2.204], [3.077, 3.553, -2.204], [4.615, 0.888, -2.204], [0.0, 3.553, -0.317], [1.538, 0.888, -0.317], [3.077, 3.553, -0.317], [4.615, 0.888, -0.317], [0.0, 0.0, 0.314], [4.615, 2.664, 0.314], [3.077, 0.0, 0.314], [1.538, 2.664, 0.314], [0.0, 0.0, 2.206], [4.615, 2.664, 2.206], [3.077, 0.0, 2.206], [1.538, 2.664, 2.206], [0.0, 3.553, 2.831], [1.538, 0.888, 2.831], [3.077, 3.553, 2.831], [4.615, 0.888, 2.831], [-0.001, 3.553, 4.714], [1.538, 0.889, 4.715], [3.076, 3.553, 4.721], [4.614, 0.889, 4.714], [1.536, 4.443, 5.349], [3.076, 1.775, 5.35], [-1.537, 4.443, 5.349], [-0.001, 1.777, 5.347], [-0.001, 1.778, 7.225], [-1.537, 4.443, 7.238], [3.075, 1.775, 7.239], [1.535, 4.444, 7.238], [-0.001, 5.33, 7.854], [-1.53, 2.661, 7.88], [-0.002, 0.012, 7.879], [1.528, 2.661, 7.879], [4.586, 2.682, 9.739], [3.075, 5.3, 9.738], [1.563, 2.682, 9.738], [-0.001, 5.33, 9.806], [-1.566, 4.428, 10.329], [1.564, 4.427, 10.329], [3.074, 1.808, 10.329], [0.0, 1.777, 11.145], [3.088, 3.548, 12.494], [0.006, 5.327, 12.728], [0.007, 0.055, 14.847], [1.496, 2.634, 14.848], [-1.484, 2.636, 14.853], [0.002, 5.331, 16.568], [3.082, 3.553, 17.257], [-0.004, 1.782, 17.921]]}}], "notes_on_the_results": {"notes": ["the search could add or remove atoms at the chemical potentials given, as if from a reservoir, and the interface energy includes what that gained; had the two crystals been their only source, with pure elements left over, the same cells would give 1.01 J/m², or less if those elements reacted in turn"]}, "run_times": ["structure search with the learned potential PET-MAD (86 atoms): 416 s on 16 vCPUs (Intel Xeon).", "r²SCAN relaxation in our DFT code (86 atoms): 144 s on 16 vCPUs (Intel Xeon).", "r²SCAN single point in our DFT code (86 atoms): 222 s on 16 vCPUs (Intel Xeon)."]}